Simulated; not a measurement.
{"formula": "Rh4Ir5Pt", "space_group": "C2/m", "property": "plasma frequency and Fermi velocity", "method": {"name": "r²SCAN", "program": "The DFT code and BoltzTraP2 26.3.1", "known_error": "In our tests on 28 metals, its plasma frequencies missed the measured ones by 13% in the median and were mostly too high, most of all in the magnets Fe and FeSn, at 1.7 and 2.6 times the measured."}, "notes": ["BoltzTraP2 interpolated the bands from 8815 irreducible k-points. The sums over the Fermi surface are at 300 K, without spin–orbit coupling. The plasma frequency is Drude's, unscreened. All electrons are taken to have one mean free path λ, which isn't calculated. Correlations that make electrons heavier are left out."], "structure": {"cell": {"a": 14.096, "b": 2.711, "c": 7.679, "beta": 105.85}, "sites": [["Rh", "4i", 0.2013, 0, 0.6014], ["Rh", "4i", 0.3994, 0, 0.1951], ["Ir", "2a", 0, 0, 0], ["Ir", "4i", 0.1997, 0, 0.0994], ["Ir", "4i", 0.3982, 0, 0.7031], ["Pt", "2c", 0, 0, 0.5]], "relaxed_in": "r²SCAN", "starting_structure": "a calculated one from the Alexandria database"}, "values": {"plasma_frequency_eV": 7.47, "rms_fermi_velocity_1e5_m_per_s": 5.36, "resistivity_times_mean_free_path_1e-16_ohm_m2": 5.07, "lowest_plasma_frequency_eV": 6.69, "highest_plasma_frequency_eV": 8.26, "resistivity_times_mean_free_path_along_best_axis_1e-16_ohm_m2": 4.11, "resistivity_times_mean_free_path_along_worst_axis_1e-16_ohm_m2": 6.21}, "ground_state": {"method": "r²SCAN", "program": "dft", "energy_above_hull_meV_per_atom": 18, "magnetic_order": "none"}, "notes_on_the_results": {"notes": ["The plasma frequency is 8.26 eV along b, 7.38 at 4° from c and 6.69 at 4° from the normal to the bc plane, with a root mean square of 7.47. On their own k-mesh, these sums have 1.05 states per eV and atom at the Fermi level.", "The resistivity times λ is 4.11 × 10⁻¹⁶ Ω m² along b, 5.33 at 6° from the normal to the ab plane and 6.21 at 6° from a, with a harmonic mean of 5.07."]}, "run_times": {"this_property": ["r²SCAN single point with band energies, 22 runs (10 atoms, 375 k-points): from 14 s (bands at 148 k-points) to 35 s (bands at 882 k-points) on 16 vCPUs (AMD EPYC), summing to 8.1 min.", "BoltzTraP2, band interpolation and Boltzmann transport, 4 runs (10 atoms): from 6 s (16 bands, 148 irreducible k-points) to 68 s (17 bands, 3,127 irreducible k-points) on 4 vCPUs (AMD EPYC), summing to 96 s.", "BoltzTraP2, band interpolation and Boltzmann transport (10 atoms, 17 bands, 8,815 irreducible k-points): 4.7 min on 32 vCPUs (AMD EPYC).", "Together these used 4.8 vCPU-hours."]}}